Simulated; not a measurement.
{"formula": "Li2CeI6", "space_group": "P-31m", "property": "refractive index and optical absorption", "method": {"name": "r²SCAN+rVV10 by independent particles, moved to HSE06's gap, without excitons, local fields, phonons or spin–orbit coupling", "program": "dft", "known_error": "In our tests on 54 crystals with direct gaps over 1.2 eV, it missed the refractive index measured below the gap by 3% on average, while Abbe numbers were about a quarter too high, and absorption near the edge was often only half the measured."}, "notes": ["Local fields would lower the index and the absorption most for light polarised perpendicular to its layers. In our tests on four layered semiconductors, that index less the one within the layers was 0.2 to 0.6 too high, so a large birefringence may be half the real one, and a small one many times too small or of the wrong sign. If p, d or f levels of I form a band edge, spin–orbit coupling mixes them, which can brighten a weak or forbidden transition, though not one that parity forbids. r²SCAN+rVV10 misplaces the f levels of Ce, so the transitions from or to them are unreliable.", "The onsets share the error of HSE06's gap. In our three tests on gaps that end in an empty f level, HSE06 without spin–orbit coupling lay 0 to 1.1 eV above the measured optical gap.", "The remaining notes are on the crystal's structure and ground state.", "r²SCAN leaves the 4f electron of trivalent Ce at the Fermi level, which can make an insulator a metal. A partly filled 4f shell has several states in r²SCAN, and a calculation can end in one that is up to 0.1 eV per atom above the lowest.", "With spin–orbit coupling a gap in r²SCAN+rVV10 is usually too narrow, so it needn't be nearer the real one than the gap without."], "caution": "Some of these results are doubtful; see the notes after them.", "values": {"refractive_index_at_long_wavelengths": 2.23, "electronic_permittivity": 4.99, "refractive_index_at_589_nm": 2.9, "refractive_index_at_589_nm_by_polarisation": {"across c": 2.95, "along c": 2.8}, "birefringence_at_long_wavelengths": 0.054, "birefringence_at_589_nm": 0.15, "abbe_number": null, "onset_of_direct_absorption_at_1_per_μm_eV": 2.08, "onset_above_band_gap_eV": 0.27, "onset_of_direct_absorption_at_10_per_μm_eV": 2.19, "direct_absorption_at_589_nm_per_μm": 1.7, "efficiency_of_an_ideal_solar_cell_0.5_μm_thick_by_direct_absorption_percent": 18.4}, "structure": {"cell": {"a": 7.361, "c": 6.9}, "sites": [["Li", "2c", "1/3", "2/3", 0], ["Ce", "1a", 0, 0, 0], ["I", "6k", 0.3364, 0, 0.2506]], "relaxed_in": "r²SCAN+rVV10", "starting_structure": "a calculated one, made by putting other elements into a structure from the Materials Project or the Crystallography Open Database and relaxing it with the learned potential PET-OMat"}, "ground_state": {"method": "r²SCAN+rVV10", "program": "dft", "energy_above_hull_meV_per_atom": 16, "magnetic_order": "none"}, "notes_on_the_results": {"notes": ["Every transition is moved up by 0.93 eV, which makes the least direct gap 1.89 eV, as in HSE06. The band gap in HSE06 is 1.81 eV, and without phonons nothing is absorbed between the two.", "The transition across r²SCAN+rVV10's least direct gap, at K, is forbidden or nearly so: its Kane energy 2|p|²/m is under 0.01 eV. No transition at that point up to 3.0 eV higher has a mean Kane energy of 1 eV.", "The polarisations' onsets lie close together: their spread, from where one reaches 1 per μm to where all do, is 0.02 eV.", "Up to 9 eV, the mean ε₂, smoothed by 0.1 eV, has peaks of 4.5 at 2.4 eV, 1.3 at 4.5 eV, 4.3 at 5.4 eV and 7.2 at 8.2 eV.", "Light of 589 nm lies above the direct gap, so the index there is the real part of a complex one, which we haven't tested and which can change fast with the wavelength. The mean index doesn't rise from 656 nm to 486, where it is 2.55 and 2.21, so it has no Abbe number.", "Sunlight (AM1.5G) offers 19.5 mA/cm² above the band gap of 1.81 eV, of which a film 500 nm thick on a mirror, with no reflection at its front, absorbs 13.3 by direct transitions. With only the radiative loss of a perfect absorber with that gap, a film's efficiency would be 18.4%.", "Spin–orbit coupling, which is left out, narrows the least direct gap by 0.25 eV, and may move the onsets by as much. The absorption at 589 nm could then be much stronger.", "The remaining notes are on the crystal's structure and ground state.", "At its size, the gap in r²SCAN+rVV10 is typically 20 to 40% too narrow, by our tests, and can be under half the real one.", "Its Ce comes out tetravalent, with no moment, which is doubtful in a compound without N, O, F or Cl: in our tests Ce was trivalent in all 30 such compounds that had a gap and a measured structure, though most of their formulas ask for that. So the real crystal, if it exists, may have moments on Ce, and then a narrower gap or none, whatever the method's usual error."]}, "run_times": {"this_property": ["HSE06 single point with band energies (9 atoms, 4×4×4 k-mesh, bands at 1 k-point): 64 s on 16 vCPUs (Intel Xeon).", "r²SCAN+rVV10 single point with independent-particle optics (9 atoms, 4×4×4 k-mesh, 128 bands, k·p interpolation between the k-points): 71 s on 4 vCPUs (Intel Xeon).", "r²SCAN+rVV10 single point with independent-particle optics (9 atoms, 4×4×4 k-mesh, 1 k-point for the optics, 28 empty bands): 53 s on 4 vCPUs (Intel Xeon).", "Together these used 25 vCPU-minutes."]}}